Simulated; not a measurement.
{"formula": "La2Ir4CuSb3", "space_group": "P-4m2", "property": "relaxed structure and formation energy", "method": {"name": "r²SCAN", "program": "our DFT code", "known_error": "On compounds other than oxides and halides in our tests, it missed measured formation enthalpies by 0.06 eV per atom and volumes by 1.6% on average. Its competing phases and elements may have used any of our builds. Put on one zero, their energies agreed within 0.13 meV per atom in nine of ten, but about one magnetic run in fifty ended in another state."}, "notes": ["A learned potential took the relaxation's first steps, and DFT finished it. No distortion of lower symmetry was looked for, except any that an order of spins or orbitals brings, so the crystal may be unstable against one.", "The values with spin–orbit coupling rest on a further run, with no atom moved. All the others leave it out. In our tests on six compounds, our DFT code and VASP differed by 0.01 eV per atom on average in the coupling's effect on the formation energy.", "The hull is built from a list of measured and predicted phases of these elements, in the same method. Most of those were relaxed by a learned potential and then loosely by DFT, which in a few left the potential's cell as it was.", "In our tests the cohesive energies of 22 transition metals missed by 0.4 eV per atom on average, and a compound carries its elements' errors in proportion.", "The states at the Fermi level are averaged over about 0.1 eV.", "A label such as Ir1 counts that element's sites, in the structure's order.", "The formation energy is relative to double hcp La, fcc Ir, fcc Cu and rhombohedral Sb.", "Our list of phases has no other structure of this formula, so none was compared."], "structure": {"cell": {"a": 4.371, "c": 10.859}, "sites": [["La", "2g", 0, 0.5, 0.2637], ["Ir", "1a", 0, 0, 0], ["Ir", "1b", 0.5, 0.5, 0], ["Ir", "2g", 0, 0.5, 0.6286], ["Cu", "1c", 0.5, 0.5, 0.5], ["Sb", "1d", 0, 0, 0.5], ["Sb", "2g", 0, 0.5, 0.8631]], "relaxed_in": "r²SCAN", "before_relaxation": {"source": "a calculated one from the Alexandria database", "space_group": "P-4m2", "cell": {"a": 4.384, "c": 10.983}, "sites": [["La", "2g", 0, 0.5, 0.2642], ["Ir", "1a", 0, 0, 0], ["Ir", "1b", 0.5, 0.5, 0], ["Ir", "2g", 0, 0.5, 0.6301], ["Cu", "1c", 0.5, 0.5, 0.5], ["Sb", "1d", 0, 0, 0.5], ["Sb", "2g", 0, 0.5, 0.8632]]}}, "values": {"formation_energy_eV_per_atom": -0.68, "energy_above_hull_meV_per_atom": 19, "cohesive_energy_eV_per_atom": 5.47, "band_gap_eV": 0.0, "states_at_fermi_level_per_eV_per_atom": 0.31, "unenhanced_sommerfeld_coefficient_mJ_per_K2_per_mol_of_atoms": 0.73, "density_g_per_cm3": 11.81, "volume_Å3_per_atom": 20.74, "magnetic_order": "none", "formation_energy_with_spin_orbit_eV_per_atom": -0.661, "band_gap_with_spin_orbit_eV": 0.0, "states_at_fermi_level_with_spin_orbit_per_eV_per_atom": 0.35, "dimensions_of_bonding": 3, "is_polar": false, "nearest_neighbours_Å": {"Ir–Sb": 2.55, "Ir–Cu": 2.59, "La–Ir": 3.3}, "neighbours": {"La": "8 Ir (4 at 3.30 and 4 at 3.60 Å), 2 Cu at 3.37 Å and 6 Sb (2 at 3.37 and 4 at 3.38 Å)", "Ir1 and Ir2": "4 Sb at 2.64 Å, 4 Ir at 3.09 Å and 4 La at 3.60 Å", "Ir3": "3 Sb (1 at 2.55 and 2 at 2.59 Å), 2 Cu at 2.59 Å and 4 La at 3.30 Å", "Cu": "4 Ir at 2.59 Å, 4 Sb at 3.09 Å and 4 La at 3.37 Å [distorted cuboctahedron]", "Sb1": "4 Ir at 2.59 Å, 4 Cu at 3.09 Å and 4 La at 3.37 Å [distorted cuboctahedron]", "Sb2": "5 Ir (1 at 2.55 and 4 at 2.64 Å) and 4 La at 3.38 Å"}, "lowest_mixture_of_other_formulas": [{"formula": "La2Ir3Sb4", "space_group": "Pnma", "share_of_atoms": 0.675, "formation_energy_eV_per_atom": -0.86, "structure_is_from": "the Materials Project"}, {"formula": "La3Ir7Cu2", "space_group": "R-3m", "share_of_atoms": 0.2, "formation_energy_eV_per_atom": -0.59, "structure_is_from": "Alexandria"}, {"formula": "Cu", "share_of_atoms": 0.067}, {"formula": "Ir", "share_of_atoms": 0.058}], "energy_above_that_mixture_meV_per_atom": 19}, "notes_on_the_results": {"notes": ["No lower state came from starting with parallel spins."]}, "run_times": {"relaxation_and_ground_state": ["The learned potential PET-MAD, first guess at the structure, which DFT may not use (10 atoms): 18 s on 4 vCPUs (Intel Xeon).", "Our DFT code, r²SCAN single point, 5 runs (10 atoms): from 15 s (144 k-points, light settings) to 30 s (432 k-points) on 4 vCPUs, summing to 1.7 min.", "Our DFT code, r²SCAN relaxation (10 atoms, 196 k-points, 6 steps): 14 s on 16 vCPUs (Intel Xeon).", "Our DFT code, r²SCAN single point with band energies (10 atoms, 256 k-points, bands at 121 k-points): 24 s on 16 vCPUs (Intel Xeon).", "Our DFT code, r²SCAN single point with density of states (10 atoms, 147 k-points, 1,176-point k-mesh for the density of states): 20 s on 16 vCPUs (Intel Xeon).", "Our DFT code, r²SCAN+SOC single point with density of states (10 atoms, 147 k-points, 1,176-point k-mesh for the density of states): 72 s on 16 vCPUs (Intel Xeon).", "Together these used 43 vCPU-minutes."]}}